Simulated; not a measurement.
{"formula": "Pd6AuAl2", "space_group": "C2/m", "property": "orbital make-up of the electronic states", "method": {"name": "r²SCAN, with Löwdin's projections of the states", "program": "our DFT code", "known_error": "In our tests on 61 crystals, our DFT code and VASP agreed within 0.05 eV on a centre and 1 point on a share nine times in ten, but another choice of orbitals often changes a share by 10 to 60% of itself, and typically moves a centre by 0.1 eV, or by 0.3 for an early metal's d and 0.7 for a metal's p."}, "notes": ["Our DFT code projects the states on free atoms' orbitals, made orthogonal by Löwdin's method, and our own script averages over energy, so counts and shares are approximate.", "A shell's centre is the mean energy of the middle 80% of its filled states, over all its element's atoms, and its marks are the means around their 10% and 90% points. Its count includes its share of the bonds, so a formally empty shell has one too.", "Energies are from the Fermi level, and states are counted down to −12 eV, or −17 for Al 3p. A shell may have gaps between its marks, so its centre is a mean and needn't be a level. Weight in a distant band can pull a mark far out, and the centre too.", "Densities of states are of both spins, and are converged to about 5%, except beside narrow peaks and in dips. Those at the Fermi level are averaged over about 0.1 eV, so beside a steep edge they take in its tail.", "The rest of the states lies in shells that aren't named, such as most elements' outer s, or in no orbital, as between the atoms. Most metals' empty p shells aren't projected on, so their neighbours' counts and shares take in part of that weight.", "These states are calculated without spin–orbit coupling, which would split Au 5d."], "structure": {"cell": {"a": 8.589, "b": 3.889, "c": 8.302, "beta": 104.58}, "sites": [["Pd", "4i", 0.0083, 0, 0.3298], ["Pd", "4i", 0.3285, 0, 0.1161], ["Pd", "4i", 0.3368, 0, 0.4475], ["Au", "2a", 0, 0, 0], ["Al", "4i", 0.3202, 0, 0.7635]], "relaxed_in": "r²SCAN", "starting_structure": "a calculated one from the Alexandria database"}, "values": {"filled_shells": {"Pd 4d": {"electrons_per_atom": 9.4, "centre_eV": -2.91, "lower_mark_eV": -5.1, "upper_mark_eV": -1.0}, "Au 5d": {"electrons_per_atom": 9.7, "centre_eV": -4.71, "lower_mark_eV": -6.0, "upper_mark_eV": -1.9}, "Al 3p": {"electrons_per_atom": 2.0, "centre_eV": -3.99, "lower_mark_eV": -6.4, "upper_mark_eV": -1.0}}, "states_at_the_fermi_level_per_eV_per_atom": 0.33, "mean_states_per_eV_per_atom_in_ranges_from_the_fermi_level": {"−1.5 to 0 eV": 0.95, "−0.3 to 0 eV": 0.36, "0 to 0.3 eV": 0.36, "0 to 1.5 eV": 0.32}, "shares_at_the_fermi_level_percent": {"Pd 4d": 54, "Al 3p": 20, "Au 5d": 3, "the rest": 22}, "states_at_the_fermi_level_per_eV_per_atom_of_its_element": {"Pd 4d": 0.27, "Au 5d": 0.096, "Al 3p": 0.3}}, "ground_state": {"method": "r²SCAN", "program": "our DFT code", "energy_above_hull_meV_per_atom": 59, "magnetic_order": "none"}, "notes_on_the_results": {"notes": ["Within 1.5 eV of the Fermi level the density of states, per eV and atom and averaged over about 0.1 eV, is highest (1.73) at the lower end of that range. Within 1.5 eV of the Fermi level it is lowest (0.26) at the upper end of that range."]}, "run_times": {"this_property": ["Our DFT code, r²SCAN single point with density of states (9 atoms, 500 k-points, 2,888-point k-mesh for the density of states): 22 s on 16 vCPUs (AMD EPYC)."]}}